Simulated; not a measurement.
{"formula": "Y2Rh5B4", "space_group": "Fmmm", "property": "plasma frequency and Fermi velocity", "method": {"name": "r²SCAN", "program": "The DFT code and BoltzTraP2 26.3.1", "known_error": "In our tests on 28 metals, its plasma frequencies missed the measured ones by 13% in the median and were mostly too high, most of all in the magnets Fe and FeSn, at 1.7 and 2.6 times the measured."}, "notes": ["BoltzTraP2 interpolated the bands from 240 irreducible k-points. The sums over the Fermi surface are at 300 K, without spin–orbit coupling. The plasma frequency is Drude's, unscreened. All electrons are taken to have one mean free path λ, which isn't calculated. Correlations that make electrons heavier are left out."], "values": {"plasma_frequency_eV": 2.95, "rms_fermi_velocity_1e5_m_per_s": 3.63, "resistivity_times_mean_free_path_1e-16_ohm_m2": 22.3, "lowest_plasma_frequency_eV": 2.39, "highest_plasma_frequency_eV": 3.5, "resistivity_times_mean_free_path_along_best_axis_1e-16_ohm_m2": 16.6, "resistivity_times_mean_free_path_along_worst_axis_1e-16_ohm_m2": 31.7}, "structure": {"cell": {"a": 5.428, "b": 9.681, "c": 11.293}, "sites": [["Y", "8i", 0, 0, 0.3576], ["Rh", "4a", 0, 0, 0], ["Rh", "8e", 0.25, 0.25, 0], ["Rh", "8f", 0.25, 0.25, 0.25], ["B", "16m", 0, 0.1562, 0.1328]], "relaxed_in": "r²SCAN", "starting_structure": "a calculated one from the Open Quantum Materials Database"}, "ground_state": {"method": "r²SCAN", "program": "dft", "energy_above_hull_meV_per_atom": 0, "magnetic_order": "none"}, "notes_on_the_results": {"notes": ["The plasma frequency is 3.50 eV along b, 2.87 along c and 2.39 along a, with a root mean square of 2.95. On their own k-mesh, these sums have 0.34 states per eV and atom at the Fermi level.", "The resistivity times λ is 16.6 × 10⁻¹⁶ Ω m² along b, 23.2 along c and 31.7 along a, with a harmonic mean of 22.3."]}, "run_times": {"this_property": ["r²SCAN single point with band energies, 3 runs (11 atoms, 320 k-points): from 9 s (bands at 99 k-points) to 14 s (bands at 320 k-points) on 16 vCPUs (AMD EPYC), summing to 34 s.", "BoltzTraP2, band interpolation and Boltzmann transport, 2 runs (11 atoms, 7 bands): 4 s (99 irreducible k-points) and 4 s (240 irreducible k-points) on 4 vCPUs (AMD EPYC).", "Together these used 9.6 vCPU-minutes."]}}